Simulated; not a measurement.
{"property": "capture of carriers at a defect's level", "host": "α-Al₂O₃", "formula": "Al2O3", "space_group": "R-3c", "defect": "Si on a site of Al", "symbol": "Si_Al", "level": "(0/-1)", "method": "Every value is calculated by DFT, and not measured, in our plane-wave PAW DFT code. Each is under its method's name: the screened hybrid HSE06; DD-r²SCAN, which is r²SCAN with a share of 1/ε∞ = 0.322 of unscreened exact exchange; the middle-range hybrid HISS; or plain r²SCAN, whose gap is too narrow. The cell has 190 sites, on r²SCAN's lattice, with one mean-value k-point and smooth cutoffs centred on 510 eV (HSE06 and HISS) and 540 eV (DD-r²SCAN and r²SCAN). Each charge's start came from a search of many sites, shapes and spins in r²SCAN and HSE06, on an earlier build. HSE06 relaxed those starts. To find two states that a downhill path joins, one charge's structure is then given the other charge and relaxed. Each method relaxed both states at those spins, and followed each along the line through the minima, with closed shells kept unpolarised. Lower electronic states were searched for at both minima's structures, and not at the other points. The points take a looser SCF tolerance than the default, which moved a test's energy by under 0.2 meV. Where the carrier leaves its orbital on the defect, the difference of the two curves is extended as a straight line. Levels have Kumagai and Oba's correction (Phys. Rev. B 89, 195205), and count from that method's own band edges. The ions beyond the cell are added, as a second vibration that a point charge displaces, to the relaxation energies, Huang–Rhys factors, light, barriers and cross-sections. Cross-sections follow Alkauskas, Yan and Van de Walle (Phys. Rev. B 90, 075202), on each method's anharmonic curves. All take HSE06's electron–phonon coupling with the bands within 26 meV of the edge, uncorrected for the cell's charge, and a point charge's Sommerfeld factor at HSE06's harmonic mean mass. That analysis is by our own code. There is no spin–orbit coupling, dispersion term, vibrational entropy or narrowing of the gap by vibrations.", "lab_check": {"result": "This kind missed most of the marks that were set before it was compared with measurements. Only its levels passed. The figures are HSE06's, mostly for Si, Ge and GaN, and no gate oxide or silicon nitride was checked.", "levels": "Passed in HSE06 and DD-r²SCAN, and missed in the other two. 55 of 57 were found, and missed by 0.13 eV on average (10% of the gap), and by up to 0.67. DD-r²SCAN's missed by 0.13, HISS's by 0.18 and r²SCAN's by 0.28. Differences within a host missed by 0.14 eV, which is 90% of their mean size, though those over 0.2 eV had the right sign in 93% of pairs. The only three in oxides (Ga₂O₃ and ZnO) were all about 0.4 eV too shallow (34 to 71% of their depth). HSE06's gaps of GaN and AlN are 8% too narrow, and the other hybrids' 5 to 16% too wide. Oxides' gaps may be further off.", "relaxation_energies": "Missed. 20 were too large by 0.17 eV on average (53% of the measured mean), as an offset and not a factor, and the other hybrids' were larger still. In GaN about 0.07 eV of that comes from how the measured ones are defined. Changes within a host were good to 28%, and those over 0.1 eV had the right sign in 96% of pairs. Ten phonon energies were 37% too low, largely as they leave out the ions beyond the cell.", "light": "Missed. All 16 energies were too low, by 0.45 eV on average (17%; DD-r²SCAN's missed by 12% and HISS's by 11%) and by up to 1.3 in ZnO, though changes over 0.2 eV within a host all had the right sign. Ten widths in GaN were within 11% on average, but their order was unreliable.", "cross_sections": "Missed badly. 30 of 44 got a value. The 16 that release under three times their relaxation energy were off by a median factor of 10, and by up to 10⁵. The other 14 were off by a median factor of about 6,000, and by up to 10¹⁰ or more, nearly all too low, as were all 7 at attractive centres.", "barriers": "Missed. The cross-sections' own had a value for only 11, which missed by 0.02 eV on average, or as much as their size. Of the 16 classical barriers on the curves, 8 were under 0.1 eV, and the rest were 0.12 to 2.3 eV. So a high barrier or a small cross-section here doesn't show that the real capture is slow."}, "known_error": "A random sample, of 69 levels of 25 defects, was repeated in HSE06 in a cell about twice as large, at one k-point. In gaps over 2 eV the levels moved by 0.3% of the gap on average, the relaxation energies by 1.5% of their mean and the barriers by 5% of theirs. In narrower gaps those were 1.3%, 7% and 27%, the last mostly in a few cases. Cross-sections typically moved under twofold, but at worst by over 10⁵ (in Ge). By the later, fuller set of those repeats, about one in nine distances between the minima, and one in seven Huang–Rhys factors, moved by 10% or more. Searching 26 crossings in all coordinates changed their barriers by about 20% of their mean, and lowered 5 by over 0.1 eV. In a small cell, VASP's HSE06 repeated 172 sums of the two relaxation energies to 0.3% of their mean in the wider gaps, and to 0.5% in the narrower. In one more it ended in another electronic state, and was 55% higher. A barrier that rests on an extended curve is rough. Searching 61 defects again, with three times the random moves, found a lower state at 7 of their 183 stable charges (4%).", "definitions": "Q is the mass-weighted distance along the straight line from the higher charge's minimum (x = 0) to the lower's (x = 1). A charge's relaxation energy is its energy at the other's structure above its own minimum. Its phonon energy is from the cell's curvature along Q about that minimum, and its Huang–Rhys factor counts the phonons in its relaxation. A barrier on the curves is the least classical energy at which the two states meet, with the carrier at its band's edge. Tunnelling or a crossing off the line can make a real activation energy far lower, and a repulsive centre's field adds to it. Marcus's is (released − λ)²/4λ, for the mean relaxation energy λ, where the two are within twofold. A capture is inverted if it releases more than the final charge's relaxation energy. Light's energies are vertical ones, between the level and that band's edge. They're given where they lie in the gap and both charges keep the carrier on the defect, and don't show that it glows. A width is at half height, for a Gaussian. It takes one vibration along the line for all those in the cell, and so is narrower than they would give wherever soft and stiff ones both take part. A cross-section is for direct capture by many phonons alone, into one final structure, and is the coefficient over √(3kT/m), with the density-of-states mass. It leaves out capture through excited or hydrogen-like states, other vibrations, Auger capture and light, so a real one can be far larger. The carrier is taken to be in its band, though many oxides trap holes by themselves. A host's atom between the sites, with an empty site beside it, has sometimes just swung aside by about 1 Å, with its bonds whole. A small v is a vacancy.", "notes_with_values_in_HSE06_unless_they_name_another_method": ["Some of these results are doubtful; see the notes after them."], "band_gap_eV": {"HSE06": 8.11, "DD-r²SCAN": 10.15, "HISS": 9.45, "r²SCAN": 7.15}, "level_above_valence_band_eV": {"HSE06": 5.7, "DD-r²SCAN": 6.99, "HISS": 6.48, "r²SCAN": 5.04}, "distance_between_the_minima_u½Å": {"HSE06": 1.85, "DD-r²SCAN": 1.91, "HISS": 1.94, "r²SCAN": 1.86}, "longest_move_of_an_atom_Å": {"HSE06": 0.17, "DD-r²SCAN": 0.18, "HISS": 0.18, "r²SCAN": 0.17}, "part_of_each_relaxation_energy_from_ions_beyond_the_cell_eV": 0.39, "states": [{"charge": 0, "net_spin_μB": 1, "structure_in_HSE06": "One Si lies between the sites, with 3 O at 1.66 Å. A 6-fold site of Al is empty, 1.20 Å from the Si.", "relaxation_energy_eV": {"HSE06": 1.95, "DD-r²SCAN": 2.09, "HISS": 2.11, "r²SCAN": 1.94}, "phonon_energy_meV": {"HSE06": 59, "DD-r²SCAN": 60, "HISS": 59, "r²SCAN": 59}, "Huang_Rhys_factor": {"HSE06": 30.0, "DD-r²SCAN": 32.0, "HISS": 33.0, "r²SCAN": 30.0}}, {"charge": -1, "net_spin_μB": 0, "structure_in_HSE06": "One Si lies between the sites, with 3 O at 1.71 Å. A 6-fold site of Al is empty, 1.36 Å from the Si.", "relaxation_energy_eV": {"HSE06": 2.0, "DD-r²SCAN": 2.2, "HISS": 2.25, "r²SCAN": 1.96}, "phonon_energy_meV": {"HSE06": 69, "DD-r²SCAN": 70, "HISS": 70, "r²SCAN": 69}, "Huang_Rhys_factor": {"HSE06": 27.0, "DD-r²SCAN": 29.0, "HISS": 30.0, "r²SCAN": 26.0}}], "electron_capture": {"reaction": "Si_Al(0) + e⁻ → Si_Al(-1)", "centre": "neutral", "energy_released_eV": {"HSE06": 2.41, "DD-r²SCAN": 3.16, "HISS": 2.96, "r²SCAN": 2.11}, "barrier_on_the_curves_eV": {"HSE06": 0.03, "HISS": 0.06, "r²SCAN": 0.0}, "Marcus's_barrier_eV": {"HSE06": 0.02, "DD-r²SCAN": 0.12, "HISS": 0.07, "r²SCAN": 0.0}, "emitted_light_eV": {"HSE06": 0.41, "DD-r²SCAN": 0.96, "HISS": 0.71, "r²SCAN": 0.15}, "absorbed_light_that_frees_the_carrier_eV": {"HSE06": 4.36, "DD-r²SCAN": 5.25, "HISS": 5.08, "r²SCAN": 4.04}, "doubts_on_the_cross_section": "A value over 1.1e-13 cm² passes what s-wave scattering allows at 300 K, so it only shows that the capture is very fast.", "direct_multiphonon_cross_section_at_300_K_cm²": {"HSE06": 7.6e-14, "DD-r²SCAN": 1e-14, "HISS": 3.5e-14, "r²SCAN": 1.2e-13}, "its_range_among_the_hybrids_in_decades": 0.9, "in_HSE06": {"coupling_eV_per_u½Å": 0.2, "coupling_taken_at": "Si_Al(-1)", "Sommerfeld_factor_at_300_K": 1.0, "coefficient_at_300_K_cm³_per_s": 1.4e-06, "cross_section_cm²": {"150 K": 1e-13, "450 K": 6.5e-14}, "its_activation_energy_near_300_K_eV": -0.01}}, "hole_capture": {"reaction": "Si_Al(-1) + h⁺ → Si_Al(0)", "centre": "attractive", "energy_released_eV": {"HSE06": 5.7, "DD-r²SCAN": 6.99, "HISS": 6.48, "r²SCAN": 5.04}, "barrier_on_the_curves_eV": {"HSE06": "over 2.5", "DD-r²SCAN": "over 2.5", "HISS": "over 2.5"}, "Marcus's_barrier_eV": {"HSE06": 1.76, "DD-r²SCAN": "over 2.5", "HISS": 2.12, "r²SCAN": 1.23}, "emitted_light_eV": {"HSE06": 3.75, "DD-r²SCAN": 4.9, "HISS": 4.37, "r²SCAN": 3.11}, "its_width_at_0_K_eV": {"HSE06": 0.86, "DD-r²SCAN": 0.89, "HISS": 0.89, "r²SCAN": 0.86}, "absorbed_light_that_frees_the_carrier_eV": {"HSE06": 7.71, "DD-r²SCAN": 9.19, "HISS": 8.73, "r²SCAN": 7.0}, "doubts_on_the_cross_section": "An attractive centre often captures much faster through its hydrogen-like states.", "direct_multiphonon_cross_section_at_300_K_cm²": {"HSE06": "under 1e-24", "DD-r²SCAN": "under 1e-24", "HISS": "under 1e-24", "r²SCAN": 1.3e-24}, "in_HSE06": {"coupling_eV_per_u½Å": 0.014, "coupling_taken_at": "Si_Al(0)", "Sommerfeld_factor_at_300_K": 15.0}}, "agreement_between_methods": {"the_level_lies": {"in the gap's upper half": "HSE06, DD-r²SCAN, HISS and r²SCAN"}, "the_lower_barrier_on_the_curves_is": {"the electron's": "HSE06, DD-r²SCAN, HISS and r²SCAN"}, "the_electron's_capture_is": {"inverted": "HSE06, DD-r²SCAN, HISS and r²SCAN"}, "the_hole's_capture_is": {"inverted": "HSE06, DD-r²SCAN, HISS and r²SCAN"}, "range_of_λ_among_the_hybrids_as_percent_of_its_mean": 10}, "atoms_in_HSE06": {"orbital_that_takes_the_carrier": "By Löwdin's projections at x = 0.5 and one k-point, which can make like atoms differ, it has 44% on Si1 (mostly p), 10% on Al1 (mostly p), 8% on O9 (mostly p), 8% on O8 (mostly p) and 8% on O7 (mostly p), and 1% on the half of the atoms that is furthest from the defect.", "columns": "atom | place at x = 0, in Å from the defect's middle | move to x = 1, in Å | moments at x = 0 and 1, in μB | Bader charges likewise", "nearest_atoms": ["Si1 | 0.00 0.00 0.60 | 0.00 0.00 0.16 | 0.41 0.00 | 2.50 1.79", "O1 | -0.75 1.44 0.25 | 0.00 0.01 0.00 | 0.05 0.00 | -1.73 -1.73", "O2 | 1.62 -0.07 0.25 | 0.01 -0.01 0.00 | 0.05 0.00 | -1.73 -1.73", "O3 | -0.87 -1.37 0.25 | -0.01 0.00 0.00 | 0.05 0.00 | -1.73 -1.73", "O4 | 0.77 1.34 -2.02 | 0.00 0.00 -0.02 | 0.00 0.00 | -1.70 -1.71", "O5 | 0.77 -1.33 -2.02 | 0.00 0.00 -0.02 | 0.00 0.00 | -1.70 -1.71", "O6 | -1.54 0.00 -2.02 | 0.00 0.00 -0.02 | 0.00 0.00 | -1.70 -1.71", "O7 | -1.73 0.09 2.43 | -0.16 0.00 0.06 | 0.08 0.00 | -1.72 -1.73", "O8 | 0.79 -1.54 2.43 | 0.08 -0.14 0.06 | 0.08 0.00 | -1.72 -1.73", "O9 | 0.94 1.45 2.43 | 0.09 0.14 0.06 | 0.08 0.00 | -1.72 -1.73", "Al1 | 0.00 0.00 3.25 | 0.00 0.00 -0.14 | 0.08 0.00 | 2.58 2.54", "Al2 | 0.00 -2.76 3.76 | 0.01 0.00 0.01 | 0.01 0.00 | 2.59 2.59", "Al3 | -2.39 1.38 3.76 | -0.01 -0.01 0.01 | 0.01 0.00 | 2.59 2.59", "Al4 | 2.39 1.38 3.76 | 0.00 0.01 0.01 | 0.01 0.00 | 2.59 2.59", "O10 | -0.73 1.26 4.56 | 0.00 0.01 -0.02 | 0.00 0.00 | -1.72 -1.72", "O11 | -0.73 -1.26 4.56 | -0.01 0.00 -0.02 | 0.00 0.00 | -1.72 -1.72", "O12 | 1.46 0.00 4.56 | 0.00 -0.01 -0.02 | 0.00 0.00 | -1.72 -1.72"]}, "curves_in_HSE06": {"columns": "x | Q in u½Å | the cell's energy in eV above its own minimum, of Si_Al(0) | of Si_Al(-1). Brackets mark a point that the curve leaves out, as one charge's electrons are changing their state there or before it, and a dash one that wasn't obtained.", "points": ["-1.43 | -2.65 | 2.543 | –", "-1.03 | -1.90 | 1.383 | (4.386)", "-0.66 | -1.22 | 0.589 | (3.453)", "-0.31 | -0.57 | 0.132 | 2.484", "0.00 | 0.00 | 0.000 | 1.609", "0.25 | 0.46 | 0.092 | 0.964", "0.50 | 0.93 | 0.374 | 0.451", "0.75 | 1.39 | 0.858 | 0.118", "1.00 | 1.85 | 1.552 | 0.000", "1.28 | 2.36 | 2.573 | 0.155", "1.54 | 2.85 | 3.813 | 0.614", "1.81 | 3.34 | 5.324 | 1.414", "2.08 | 3.84 | 7.152 | 2.616"]}, "host_crystal": {"primitive_cell_Å": ["-4.7596 0.0000 0.0000", "2.3798 -4.1219 0.0000", "-2.3798 1.3740 4.3321"], "supercell_matrix": [[-2, -3, -1], [0, 2, -1], [3, 0, -1]], "nearest_image_Å": 12.7, "means_over_directions_in_r²SCAN": {"optical_permittivity": 3.1, "static_permittivity": 10.1, "mean_longitudinal_optical_phonon_meV": 108}, "masses_of_one_band_and_valley_in_HSE06": {"electron": {"density_of_states": 0.38, "harmonic_mean": 0.38}, "hole": {"density_of_states": 2.1, "harmonic_mean": 0.9}}}, "notes_on_the_results": {"notes_with_values_in_HSE06_unless_they_name_another_method": ["This Si_Al(0) lies 0.71 eV above the lowest that was found at that charge, and so is metastable. The level between the two charges' lowest states is at 6.41 eV from the valence band's edge.", "In Si_Al(0), Si has left its site.", "Si_Al(0) is never the lowest charge (a negative U), by at least 0.62 eV: +1 and -1 are equal at 7.03 eV from the valence band's edge.", "In Si_Al(-1), Si has left its site."]}, "run_times": ["HSE06 relaxation and search for lower electronic states in our DFT code, 4 runs (190 atoms): 19 to 22 s each on one H100.", "HSE06 in our DFT code: both charges' relaxations, the points of both curves, and the searches for lower electronic states (190 atoms): 132 s on one H100.", "HSE06 relaxation of the perfect supercell, and band edges in the primitive cell, in our DFT code (190 atoms): 22 s on one H200.", "HSE06 electron–phonon couplings with the band edges in our DFT code (190 atoms): 110 s on one H100.", "DD-r²SCAN in our DFT code: both charges' relaxations, the points of both curves, and the searches for lower electronic states (190 atoms): 176 s on one H100.", "DD-r²SCAN relaxation of the perfect supercell, and band edges in the primitive cell, in our DFT code (190 atoms): 14 s on one H200.", "HISS in our DFT code: both charges' relaxations, the points of both curves, and the searches for lower electronic states (190 atoms): 178 s on one H100.", "HISS relaxation of the perfect supercell, and band edges in the primitive cell, in our DFT code (190 atoms): 28 s on one H200.", "r²SCAN in our DFT code: both charges' relaxations, the points of both curves, and the searches for lower electronic states (190 atoms): 659 s on 32 vCPUs (AMD EPYC 9755).", "r²SCAN relaxation of the perfect supercell, and band edges in the primitive cell, in our DFT code (190 atoms): 12 s on 32 vCPUs (AMD EPYC)."]}